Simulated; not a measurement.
{"formula": "As2S3", "space_group": "P2_1/c", "property": "spin–orbit splittings at the band edges", "method": {"name": "r²SCAN with spin–orbit coupling", "program": "dft", "known_error": "In our tests on 11 semiconductors with no atom heavier than tellurium, r²SCAN's split-off energies were typically 5% under the measured ones (in Carrier and Wei, arXiv:cond-mat/0403409), while its gaps are usually too narrow, and its spin splittings have had only one test against measurement (Sakano et al., arXiv:1205.3005)."}, "notes": ["The bands, and so the gap, were made self-consistent with spin–orbit coupling, with no atom moved.", "The crystal has an inversion, which with time reversal keeps every level twofold, so no band's spins are split.", "Coordinates of k are in the reciprocal axes of the conventional cell.", "The remaining notes are on the crystal's structure and ground state.", "The gap in r²SCAN+rVV10 is typically 20 to 30% too narrow, by our tests."], "values": {"r²SCAN_gap_without_the_coupling_eV": 2.1, "r²SCAN_gap_with_the_coupling_eV": 2.1, "valence_top_at": "near k = (0.46, 0, 0.01)", "conduction_bottom_at": "near k = (0.07, 0.28, −0.31)", "valence_spin_splitting_meV": 0, "valence_spin_splitting_coefficient_α_eV_Å": 0, "conduction_spin_splitting_meV": 0, "conduction_spin_splitting_coefficient_α_eV_Å": 0}, "measured": ["The measured band gap is 2.7 eV, an indirect gap, at an unstated temperature, taken here to be of the form with space group P2_1/c (quoted by Cuenca-Gotor et al., arXiv:1907.11227, 2019).", "A measured gap includes the effects of vibrations and of spin–orbit coupling, which usually narrow it, and an optical one is lower again by the exciton's binding. Where the gap is indirect, a value that isn't said to be direct or indirect may be the lowest direct gap.", "Measured: band gap 2.7 eV (monoclinic alpha (orpiment), optical absorption).", "Measured: band gap 2.5 eV (monoclinic)."], "structure": {"cell": {"a": 4.28, "b": 9.634, "c": 12.196, "beta": 110.06}, "sites": [["As", "4e", 0.0988, 0.3074, 0.2342], ["As", "4e", 0.3759, 0.179, 0.0129], ["S", "4e", 0.0572, 0.706, 0.1224], ["S", "4e", 0.1669, 0.1027, 0.1516], ["S", "4e", 0.3868, 0.6222, 0.9006]], "relaxed_in": "r²SCAN+rVV10", "starting_structure": "a measured one from the Crystallography Open Database"}, "ground_state": {"method": "r²SCAN+rVV10", "program": "dft", "energy_above_hull_meV_per_atom": 0, "magnetic_order": "none"}, "notes_on_the_results": {"notes": ["Without the coupling, neither edge is a threefold level that lies clear of the other bands, so no split-off energy is given."]}, "run_times": {"this_property": ["r²SCAN single point (20 atoms, 20 k-points): 15 s on 4 vCPUs (Intel Xeon).", "r²SCAN single point (20 atoms, 84 k-points): 9 s on 16 vCPUs (Intel Xeon).", "r²SCAN single point with band energies, 3 runs (20 atoms, 20 k-points): from 7 s (bands at 37 k-points) to 15 s (bands at 72 k-points) on 16 vCPUs, summing to 33 s.", "r²SCAN+SOC single point with band energies (20 atoms, 20 k-points, with a search for the band edges): 16 min on 16 vCPUs (AMD EPYC).", "Together these used 4.6 vCPU-hours."]}}